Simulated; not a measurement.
{"title": "A matched pair for the selective deposition of Mo: MoO₂Br₂, with no inhibitor, on Ru(0001) and on SiO₂", "precursor": "MoO₂Br₂ [dibromodioxomolybdenum]", "co-reactant": "H₂ [hydrogen]", "series": ["Selective deposition: MoO₂Br₂ [dibromodioxomolybdenum], with no inhibitor, on two surfaces. The first is each member in turn, and the second is amorphous SiO₂ with 4.1 OH per nm²", "Selective deposition: each precursor, with no inhibitor, on two surfaces. The first is bare Ru(0001), and the second is amorphous SiO₂ with 4.1 OH per nm²"], "method": "Plane-wave PAW DFT, on periodic slabs. Learned potentials quenched any glass and proposed the poses and paths, and r²SCAN+rVV10 refined the lowest, so it gives the structures, bond lengths and charges. The other functionals' energies are single points on those structures, with hybrids only where the slab has a gap. A lower pose or path may exist, and only a few sorts of first reaction were searched.", "known_errors": "Such calculations failed our test of whether they predict a measured selectivity. A kinetic rule, which we fixed beforehand, turned their energies into a call of growth on one surface, on the other, or with no selectivity. It was right for 22 of 50 published cases (44%), where always saying “no selectivity” is right for 25. Of the 25 selective cases it got 6 and had 3 backwards, and it called 9 of the other 25 selective. Where all the functionals agreed it was right for 19 of 38. On 24 further cases it got 11, as does that same guess. This tests the slabs, the energies and that rule together, and says nothing of any one energy's accuracy. The simpler comparisons of rates that are given here weren't tested themselves, and neither they nor the methods' agreement should be read as a forecast of whether or where a film grows. Each surface is one small, ideal patch, which is taken to stay as it is. A rate is that of the most reactive site that was found, however scarce, so a face with few such sites can seem as reactive as one with many. Steps, grain boundaries, dirt, later reactions, the precursor's decomposition in the gas and the growth of nuclei are left out, so a ratio of first steps' rates isn't a film's selectivity. This method's transition states missed our check against measurements: r²SCAN+rVV10 put 18 of 19, mostly of small molecules on silicon and metals, lower against the gas than experiments do, and was off by 0.38 eV on average (76% of their mean size, or 3.7 decades in a rate at 250 °C), and rev-vdW-DF2 by 0.30 eV (59%). A second check judged r²SCAN+rVV10's mean errors by pass marks that we fixed beforehand. Its measurements are mostly of small molecules, and its desorptions mostly of weakly bound ones, near 200 K. The 55 free-energy barriers to desorption from metals were 22% off, mostly too high, which passes, but is no better than guessing one value for all (rev-vdW-DF2 was 30% off, mostly too low, and misses). Without Au and Ag r²SCAN+rVV10's error is 32%, which would miss. The 31 on bare oxides and graphite were 18% off, which passes (rev-vdW-DF2 was 29% off, and misses). The 20 prefactors of desorption were 1.5 decades off, mostly too high, which only just passes, but is no better than guessing one value for all. The 16 free-energy barriers to a first reaction on metals were 26% off, mostly too low, which misses (rev-vdW-DF2 was 26% off, mostly too low, and misses). The 14 free-energy barriers to a layer's decomposition on metals were 51% off, mostly too high, which misses, and is no better than guessing one value for all (rev-vdW-DF2 was 50% off, and misses). The worst was four times too high, in a perfect layer that left its fragments no free site, and 3 more layers gave no value. The 10 chances that a precursor reacts at a collision were 4.2 decades off, too high in 8, which misses, and is no better than guessing one value for all (rev-vdW-DF2 was 4.0 decades off, too high in 8, and misses). About half of those references are our estimates from the dose that saturates a face, whereas the calculation is for its best site. The 12 chances that H₂ or CH₄ reacts at a collision with a metal were 1.6 decades off, too high in 12, which passes (rev-vdW-DF2 was 1.0 decades off, too high in 10, and passes). The 43 full layers' densities were 27% off, which misses. On metals the outcome was right for 42 of 43 molecules that react on heating, and 18 of 27 that leave whole, which misses. Another 5 of its slowest cases hadn't ended. No rate was checked for a precursor of Mo, Ru or Hf, on a native oxide, or for any precursor on a layer. The SiO₂ slab isn't in its lowest form. The values here count from the slab as it was prepared, unless they say otherwise.", "definitions": "Energies are electronic ones, in eV, with no zero-point term. A binding energy, a top and a reaction energy count from the surface and the molecule apart, and are negative where they lie lower. A reaction's top is its highest saddle, or what stands in for one, and its products may lie higher still. Its barrier is that top above the whole molecule's bound state, as it's given. No barrier was searched between that state and the gas or a path's start, so the desorption barrier is taken as the binding's size. A reaction's values are those of the site where its path was followed, and its product may lie lower at another. A table of the fastest reaction's rates takes each method's own fastest at each temperature. A star marks what is bound to the surface, and ·H a molecule or ligand that has taken up a hydrogen.", "rates": {"about": "Rates are by transition-state theory, from each named method's energies on r²SCAN+rVV10's structures, with a value for each temperature. The spread is the range of the methods' logarithms. rev-vdW-DF2 and optB88-vdW are close kin, so their agreement shows little. Gases are ideal, with their translation, rigid rotation, symmetry number and spin. Calculated vibrations are r²SCAN+rVV10's harmonic ones, of the whole molecule and of the surface's light atoms that it engages. A small imaginary one counts as real, and any under 50 cm⁻¹ is raised to that. Estimated vibrations come from a rule of ours, which turns a gas's rigid motions into soft vibrations and is fitted to calculated ones, so their prefactors are only typical ones. On 919 calculated states, most of them outside that fit, it misses the free energy's thermal part by 12% on average (about 13-fold in a rate at 280 °C), and by far more with bulky ligands, so it's shifted to match a like calculated state where there is one. Where H₂ meets a precursor's fragment, the estimate for a top or an added product is instead the median of the like calculated ones, which misses those by 7% on average. Every site is taken to cover 0.2 nm², to match the calculated one, to ignore its neighbours and to trap each molecule that strikes it while it's empty. Desorption follows from that by detailed balance. “At once” marks a constant over kT/h, about 10¹³ s⁻¹, where this theory fails and no spread is given. A reaction's rate is how fast an unreacted site is converted for good, if that were its only reaction. A product can fall back until its by-product leaves, or until a further step uses it up, which is assumed to take a second. Only the time that a site spends unreacted is counted, so a rate can exceed that step's. A reaction with no barrier, whose product lies below the bound molecule, is taken straight from the gas, with no wait as that molecule, so its rate is an upper limit. An H atom that splits off an arriving molecule on a metal is assumed not to return. The rate includes the wait for a molecule, so it can't exceed the collisions, and methods that all reach that limit may still differ on the barrier. Tunnelling, other conformers and a weakly bound molecule's free gliding are left out, so the spread isn't the whole error. These are single steps on an ideal face, and not rates of growth.", "celsius": [250, 400, 550], "pressures_Pa": {"precursor": 10, "co-reactant": 100}}, "surfaces": {"Ru(0001)": {"is": "bare Ru(0001)", "work_function_eV": {"r²SCAN+rVV10": 5.15}}, "SiO₂": {"is": "amorphous SiO₂ with 4.1 OH per nm²", "note": "This is one patch of 1.5 nm² of one glass, whose sites differ from each other and from other patches'. It has strained small rings, and hollows about 5 Å deep.", "slab's_band_edges_from_the_vacuum_eV": {"r²SCAN+rVV10": {"highest_filled": -8.15, "lowest_empty": -1.93}, "HSE06-D3(BJ)": {"highest_filled": -9.09, "lowest_empty": -1.75}}}}, "precursor_on_the_clean_surfaces": {"Ru(0001)": {"cell": "1.01 nm², 64 atoms before the gas, 3×3 k-points and 540 eV", "doubts": ["Some of these results are doubtful; see the notes after them."], "whole_molecule": {"held_by": "3 bonds between its Mo and the face's Ru, 2 bonds between its O and the face's Ru and 4 bonds between its Br and the face's Ru", "shortest_distances_Å": {"its Mo to the face's Ru": 2.47, "its O to the face's Ru": 2.06, "its Br to the face's Ru": 2.62}, "its_most_stretched_bond": "Mo–Br, by 21%", "bader_charge_of_the_bound_molecule_e": -1.06, "binding_energy_eV": {"r²SCAN+rVV10": -4.28, "rev-vdW-DF2": -3.67, "optB88-vdW": -3.56, "spread": "0.72 eV (17%)"}, "vibrations": "calculated", "desorption": {"log10_prefactor_per_second_at_400_C": 17.8, "log10_rate_constant_per_second": {"r²SCAN+rVV10": [-22.3, -13.3, -7.7], "rev-vdW-DF2": [-16.4, -8.7, -3.9], "optB88-vdW": [-15.3, -7.9, -3.2], "spread": [7.0, 5.4, 4.5]}}}, "fastest_reaction_by_r²SCAN+rVV10_at_400_C": {"equation": "MoO₂Br₂ → MoO₂Br* + Br*", "doubts": ["Some of these results are doubtful; see the notes after them."], "sort": "scission of its Mo–Br bond", "bader_charge_of_the_gas's_atoms_at_its_end_e": -0.67, "reaction_energy_eV": {"r²SCAN+rVV10": -4.33, "rev-vdW-DF2": -3.76, "optB88-vdW": -3.67, "spread": "0.66 eV (15%)"}, "vibrations": "calculated", "notes_on_the_results": {"doubts": ["No barrier was found on the path to its product, so its rate is an upper limit."]}}, "log10_rate_of_the_fastest_reaction_per_site_per_second": {"r²SCAN+rVV10": [4.1, 4.1, 4.0], "rev-vdW-DF2": [4.1, 4.1, 4.0], "optB88-vdW": [4.1, 4.1, 4.0], "spread": [0.0, 0.0, 0.0]}, "other_reactions": [{"equation": "MoO₂Br₂ → MoOBr₂* + O*", "doubts": ["Its top is the highest structure on the lowest way through all that DFT's search calculated, and may be no true saddle.", "Some of these results are doubtful; see the notes after them."], "r²SCAN+rVV10": {"top_eV": -3.39, "reaction_energy_eV": -4.02}, "notes_on_the_results": {"doubts": ["At 400 °C its product mostly falls back.", "Its top has no imaginary vibration among the atoms that were moved, so it's very flat, or needs more of the face to move.", "In its product's settled form a further bond (Mo–Br) is 36% longer than in the gas, and so has all but parted.", "Its reaction energy is that of a lower form of the product, to which no way was calculated."]}}], "notes_on_the_results": {"doubts": ["The bound molecule has a bond far longer than in the gas (Mo–Br, by 21%), so it's only loosely called whole."]}}, "SiO₂": {"cell": "1.45 nm², 101 atoms before the gas, 1×1 k-points and 540 eV", "whole_molecule": {"held_by": "2 hydrogen bonds between its O and the face's H", "shortest_distances_Å": {"its O to the face's H": 1.87}, "bader_charge_of_the_bound_molecule_e": 0.04, "binding_energy_eV": {"r²SCAN+rVV10": -0.89, "rev-vdW-DF2": -0.82, "optB88-vdW": -1.07, "HSE06-D3(BJ)": -1.15, "ωB97M-V": -0.86, "spread": "0.33 eV (37%)"}, "vibrations": "calculated", "desorption": {"log10_prefactor_per_second_at_400_C": 17.6, "log10_rate_constant_per_second": {"r²SCAN+rVV10": [10.3, 11.9, 12.9], "rev-vdW-DF2": [10.9, 12.4, "at once"], "optB88-vdW": [8.6, 10.6, 11.8], "HSE06-D3(BJ)": [7.8, 10.0, 11.4], "ωB97M-V": [10.6, 12.1, 13.1], "spread": [3.1, 2.4, null]}}}, "fastest_reaction_by_r²SCAN+rVV10_at_400_C": {"equation": "O–H* + MoO₂Br₂ → O–MoO₂Br* + HBr", "sort": "exchange of its Br with the face's O–H", "lengths_at_its_top_Å": {"O–H, parting": 1.15, "H–Br, forming": 1.75, "Mo–O, forming": 2.05}, "barrier_eV": {"r²SCAN+rVV10": 0.84, "rev-vdW-DF2": 0.97, "optB88-vdW": 1.07, "HSE06-D3(BJ)": 1.09, "ωB97M-V": 0.87, "spread": "0.25 eV (30%)"}, "top_eV": {"r²SCAN+rVV10": -0.05, "rev-vdW-DF2": 0.15, "optB88-vdW": 0.01, "HSE06-D3(BJ)": -0.06, "ωB97M-V": 0.01, "spread": "0.21 eV"}, "reaction_energy_with_the_by_product_in_the_gas_eV": {"r²SCAN+rVV10": 0.16, "rev-vdW-DF2": 0.26, "optB88-vdW": 0.13, "HSE06-D3(BJ)": 0.12, "ωB97M-V": 0.05, "spread": "0.21 eV (131%)"}, "desorption_barrier_of_the_by_product_eV": {"r²SCAN+rVV10": 0.38, "rev-vdW-DF2": 0.34, "optB88-vdW": 0.39, "HSE06-D3(BJ)": 0.4, "ωB97M-V": 0.32, "spread": "0.08 eV (21%)"}, "vibrations": "calculated", "log10_prefactor_per_second_at_400_C": 12.6}, "log10_rate_of_the_fastest_reaction_per_site_per_second": {"r²SCAN+rVV10": [-0.5, -0.7, -0.7], "rev-vdW-DF2": [-2.4, -2.1, -1.9], "optB88-vdW": [-1.0, -1.1, -1.0], "HSE06-D3(BJ)": [-0.4, -0.6, -0.7], "ωB97M-V": [-1.1, -1.1, -1.1], "spread": [2.0, 1.5, 1.2]}, "other_reactions": [{"equation": "O–H* + MoO₂Br₂ → O–MoOBr₂(OH)*", "r²SCAN+rVV10": {"top_eV": -0.3, "reaction_energy_eV": -0.39}, "notes_on_the_results": {"doubts": ["At 400 °C its product mostly falls back."]}}]}}, "co_reactant_on_the_clean_surface": {"Ru(0001)": {"cell": "1.01 nm², 64 atoms before the gas, 3×3 k-points and 510 eV", "doubts": ["Some of these results are doubtful; see the notes after them."], "whole_molecule": {"held_by": "2 bonds between its H and the face's Ru", "shortest_distances_Å": {"its H to the face's Ru": 1.7}, "its_most_stretched_bond": "H–H, by 28%", "bader_charge_of_the_bound_molecule_e": -0.07, "binding_energy_eV": {"r²SCAN+rVV10": -0.68, "rev-vdW-DF2": -0.51, "optB88-vdW": -0.43, "spread": "0.25 eV (37%)"}, "vibrations": "calculated", "desorption": {"log10_prefactor_per_second_at_400_C": 14.5, "log10_rate_constant_per_second": {"r²SCAN+rVV10": [8.5, 9.9, 10.7], "rev-vdW-DF2": [10.2, 11.2, 11.8], "optB88-vdW": [11.0, 11.8, 12.3], "spread": [2.5, 1.9, 1.6]}}}, "fastest_reaction_by_r²SCAN+rVV10_at_400_C": {"equation": "H₂ → H* + H*", "doubts": ["Some of these results are doubtful; see the notes after them."], "sort": "scission of its H–H bond", "lengths_at_its_top_Å": {"H–H, parting": 1.17}, "bader_charge_of_the_gas's_atoms_at_its_end_e": -0.56, "barrier_eV": {"r²SCAN+rVV10": 0.02, "rev-vdW-DF2": 0.03, "optB88-vdW": 0.04, "spread": "0.02 eV"}, "top_eV": {"r²SCAN+rVV10": -0.66, "rev-vdW-DF2": -0.48, "optB88-vdW": -0.38, "spread": "0.28 eV (42%)"}, "reaction_energy_eV": {"r²SCAN+rVV10": -1.38, "rev-vdW-DF2": -1.17, "optB88-vdW": -1.04, "spread": "0.34 eV (25%)"}, "vibrations": "calculated", "notes_on_the_results": {"doubts": ["By r²SCAN+rVV10 at 400 °C its H could return within a second, so its rate holds only if that H is carried off."]}}, "log10_rate_of_the_fastest_reaction_per_site_per_second": {"r²SCAN+rVV10": [6.2, 6.2, 6.1], "rev-vdW-DF2": [6.2, 6.2, 6.1], "optB88-vdW": [6.2, 6.1, 6.1], "spread": [0.0, 0.1, 0.0]}, "notes_on_the_results": {"doubts": ["The bound molecule has a bond far longer than in the gas (H–H, by 28%), so it's only loosely called whole."]}}}, "co_reactant_on_what_the_precursor_leaves_at_250_C": {"SiO₂": {"the_fragment": "It's the product of O–H* + MoO₂Br₂ → O–MoO₂Br* + HBr. The fragment is taken as given. By r²SCAN+rVV10 at 250 °C and 10 Pa it forms at 10^-0.5 s⁻¹ for each site. An atom that is called the face's may be the fragment's.", "cell": "1.45 nm², 104 atoms before the gas, 1×1 k-points and 540 eV", "whole_molecule": {"held_by": "no bond or hydrogen bond, going by distances", "shortest_distances_Å": {"its H to the face's H": 2.07}, "bader_charge_of_the_bound_molecule_e": 0.01, "binding_energy_eV": {"r²SCAN+rVV10": -0.13, "rev-vdW-DF2": -0.15, "optB88-vdW": -0.17, "HSE06-D3(BJ)": -0.17, "ωB97M-V": -0.14, "spread": "0.04 eV (31%)"}, "vibrations": "calculated", "desorption": {"log10_prefactor_per_second_at_400_C": 12.8, "log10_rate_constant_per_second": {"r²SCAN+rVV10": [12.7, 12.7, 12.7], "rev-vdW-DF2": [12.5, 12.6, 12.6], "optB88-vdW": [12.3, 12.4, 12.5], "HSE06-D3(BJ)": [12.3, 12.5, 12.5], "ωB97M-V": [12.6, 12.6, 12.7], "spread": [0.4, 0.3, 0.2]}}}, "fastest_reaction_by_r²SCAN+rVV10_at_400_C": {"equation": "MoO₂Br* + H₂ → MoHO₂* + HBr", "sort": "transfer of its hydrogen to the fragment's Br", "reaction_energy_with_the_by_product_in_the_gas_eV": {"r²SCAN+rVV10": 1.45, "rev-vdW-DF2": 1.38, "optB88-vdW": 1.44, "HSE06-D3(BJ)": 1.31, "ωB97M-V": 1.21, "spread": "0.24 eV (17%)"}, "the_same_with_the_product_settled_to_a_lower_form_which_the_rates_do_not_use_eV": {"r²SCAN+rVV10": 1.07, "rev-vdW-DF2": 1.04, "optB88-vdW": 1.12, "HSE06-D3(BJ)": 0.94, "ωB97M-V": 0.86, "spread": "0.26 eV (24%)"}, "desorption_barrier_of_the_by_product_eV": {"r²SCAN+rVV10": 0.33, "rev-vdW-DF2": 0.3, "optB88-vdW": 0.32, "HSE06-D3(BJ)": 0.3, "ωB97M-V": 0.1, "spread": "0.23 eV (70%)"}, "vibrations": "calculated", "notes_on_the_results": {"doubts": ["Its energy rises all the way to its products, with no transition state."]}}, "log10_rate_of_the_fastest_reaction_per_site_per_second": {"r²SCAN+rVV10": [-7.6, -4.8, -3.0], "rev-vdW-DF2": [-7.0, -4.3, -2.7], "optB88-vdW": [-7.5, -4.7, -2.9], "HSE06-D3(BJ)": [-6.4, -3.8, -2.2], "ωB97M-V": [-6.8, -4.3, -2.6], "spread": [1.2, 1.0, 0.8]}, "other_reactions": [{"equation": "MoO₂Br* + H₂ → MoHOBr(OH)*", "doubts": ["Some of these results are doubtful; see the notes after them."], "r²SCAN+rVV10": {"top_eV": 1.3, "reaction_energy_eV": -0.04}, "notes_on_the_results": {"doubts": ["At 400 °C its product mostly falls back.", "Another proposed path, which might be lower, came to nothing in DFT."]}}]}}, "comparison": {"about": "These are calculated steps on ideal slabs, and no forecast of whether or where a film grows, even where the methods agree. A rule that we built on such steps called 22 of 50 published cases of selective deposition rightly (44%), where always saying “no selectivity” gets 25. What follows comes from the same states as the rates above. The precursor's uptake is how often an empty site gains it for at least a second. Where the bound molecule stays that long, every collision is assumed to count, less any that a calculated saddle before that state turns back. Otherwise it's the collisions times the chance of its likeliest reaction that leaves its central atom there. It has a range where a product can fall back or carry that atom off, or where the whole molecule, if it ignored its neighbours, would fill most sites but leaves within a second, as the further step that uses that state up takes a second or no time. Where r²SCAN+rVV10 has a by-product leave within that second, its calculated exit is the further step, and gives no range.", "log10_of_the_precursor's_uptake_on_Ru(0001)_over_that_on_SiO₂": {"r²SCAN+rVV10": ["2.2 to 4.6", "2.8 to 4.7", "3.2 to 4.7"], "rev-vdW-DF2": ["3.4 to 6.5", "3.8 to 6.2", "4.0 to 6.0"], "optB88-vdW": ["2.3 to 5.2", "2.9 to 5.1", "3.2 to 5.1"], "spread": [1.9, 1.5, 1.3]}, "at_400_C": "By r²SCAN+rVV10, on Ru(0001) the precursor binds by 4.3 eV and stays, and is assumed to be taken up at every collision, which is an upper limit, as any barrier on its way in is left out. On Ru(0001) its bound state already has a bond far longer than in the gas, and so is partly reacted. On SiO₂ the precursor is taken up by reacting (O–H* + MoO₂Br₂ → O–MoO₂Br* + HBr), at about 10^-1 s⁻¹, or at about 10^1 s⁻¹ if the product of another path (O–H* + MoO₂Br₂ → O–MoOBr₂(OH)*), which can fall back, is used up at once. Its calculated uptake is at least tenfold faster on Ru(0001) by all 3 methods."}}